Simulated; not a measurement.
{"series": "Core levels of the products of the adsorption of the compounds MF3 on Si₀.₅Ge₀.₅(100), with OH on each dimer's Si and H on its Ge, on alternate sides of the row", "what_changes": "the central atom M", "about": "These values are gathered from the members' own records, and the series may have further members that aren't given here. A pair of members is compared in the methods that have both. The methods disagree on it if two put it in opposite orders, each by more than any stated margin, and it's otherwise too close to tell if one is within that margin. Signs are counted likewise. A percentage is null where the mean size is within the margin. Agreement between methods doesn't show that they're right.", "quantities": [{"quantity": "F 1s binding energy from the clean face's vacuum level, in eV", "methods_and_checks": ["Plane-wave PAW DFT in VASP 6.6.1, as the difference of total energies with and without a core hole, corrected on a surface for the hole's periodic images. Each functional takes the same structure, which r²SCAN+rVV10 in our DFT code relaxed, mostly from a learned potential's proposal. Each element's binding energies are tied to one measured line, so the functionals' agreement on their size shows little, and it's their changes between members that test them. The runs have a frozen core, and on our test molecules r²SCAN's 2p shifts of Al, Si, P and S were on average 6 to 7% larger than all-electron PySCF's, by up to 0.6 eV, and some metals' were off by as large a share or more. A small shift whose initial- and final-state parts nearly cancel can be off by a larger one. A member with unlike atoms of an element gives the sort that its note names. Unless the quantity names an element, that atom can be of another element from one member to the next, as the one that binds comes first. Outside metals each face has its own zero, its vacuum level, so a change of binding energy between faces includes that of their potentials, and spectra wouldn't show it as it stands. Members can differ in their site and coverage, and their own records have the known errors."], "members": [{"member": "NF3", "note": "1s of F, bonded to Si of the surface", "r²SCAN": 690.1, "HSE06": 690.01, "PBEsol": 689.99}, {"member": "ClF3", "note": "1s of F, bonded to Si of the surface; the mean of 2 at 689.47 and 1 at 690.87 in r²SCAN", "r²SCAN": 689.94, "HSE06": 689.84, "PBEsol": 689.88}], "agreement": {"margin": 0.1, "all methods": {"on_each_member's_sign": {"agree": 2, "disagree": 0}, "on_each_pair's_order": {"agree": 1, "disagree": 0}}, "HSE06 against r²SCAN": {"on_each_member's_sign": {"agree": 2, "disagree": 0}, "on_each_pair's_order": {"agree": 1, "disagree": 0}, "mean_difference": -0.095, "mean_absolute_difference_as_percent_of_the_mean_size": 0.0, "mean_absolute_difference_in_changes_between_members_as_percent_of_their_mean_size": 6.2}, "PBEsol against r²SCAN": {"on_each_member's_sign": {"agree": 2, "disagree": 0}, "on_each_pair's_order": {"agree": 1, "disagree": 0}, "mean_difference": -0.085, "mean_absolute_difference_as_percent_of_the_mean_size": 0.0, "mean_absolute_difference_in_changes_between_members_as_percent_of_their_mean_size": 31.2}}}, {"quantity": "shift of the named atom's line from the free molecule's, in eV", "methods_and_checks": ["Plane-wave PAW DFT in VASP 6.6.1, as the difference of total energies with and without a core hole, corrected on a surface for the hole's periodic images. Each functional takes the same structure, which r²SCAN+rVV10 in our DFT code relaxed, mostly from a learned potential's proposal. Each element's binding energies are tied to one measured line, so the functionals' agreement on their size shows little, and it's their changes between members that test them. The runs have a frozen core, and on our test molecules r²SCAN's 2p shifts of Al, Si, P and S were on average 6 to 7% larger than all-electron PySCF's, by up to 0.6 eV, and some metals' were off by as large a share or more. A small shift whose initial- and final-state parts nearly cancel can be off by a larger one. A member with unlike atoms of an element gives the sort that its note names. Unless the quantity names an element, that atom can be of another element from one member to the next, as the one that binds comes first. Outside metals each face has its own zero, its vacuum level, so a change of binding energy between faces includes that of their potentials, and spectra wouldn't show it as it stands. Members can differ in their site and coverage, and their own records have the known errors."], "members": [{"member": "NF3", "note": "1s of F, bonded to Si of the surface; counted from free NF3's F bonded to N", "r²SCAN": -4.7, "HSE06": -4.85, "PBEsol": -4.78}, {"member": "ClF3", "note": "2p3/2 of Cl, bonded to Si of the surface; counted from free ClF3's Cl bonded to 3 F", "r²SCAN": -8.38, "HSE06": -8.73, "PBEsol": -8.23}], "agreement": {"margin": 0.1, "all methods": {"on_each_member's_sign": {"agree": 2, "disagree": 0}, "on_each_pair's_order": {"agree": 1, "disagree": 0}}, "HSE06 against r²SCAN": {"on_each_member's_sign": {"agree": 2, "disagree": 0}, "on_each_pair's_order": {"agree": 1, "disagree": 0}, "mean_difference": -0.25, "mean_absolute_difference_as_percent_of_the_mean_size": 3.8, "mean_absolute_difference_in_changes_between_members_as_percent_of_their_mean_size": 5.4}, "PBEsol against r²SCAN": {"on_each_member's_sign": {"agree": 2, "disagree": 0}, "on_each_pair's_order": {"agree": 1, "disagree": 0}, "mean_difference": 0.035, "mean_absolute_difference_as_percent_of_the_mean_size": 1.8, "mean_absolute_difference_in_changes_between_members_as_percent_of_their_mean_size": 6.3}}}, {"quantity": "shift from the substrate's own line, of a surface atom that the species has changed, in eV", "methods_and_checks": ["Plane-wave PAW DFT in VASP 6.6.1, as the difference of total energies with and without a core hole, corrected on a surface for the hole's periodic images. Each functional takes the same structure, which r²SCAN+rVV10 in our DFT code relaxed, mostly from a learned potential's proposal. Each element's binding energies are tied to one measured line, so the functionals' agreement on their size shows little, and it's their changes between members that test them. The runs have a frozen core, and on our test molecules r²SCAN's 2p shifts of Al, Si, P and S were on average 6 to 7% larger than all-electron PySCF's, by up to 0.6 eV, and some metals' were off by as large a share or more. A small shift whose initial- and final-state parts nearly cancel can be off by a larger one. A member with unlike atoms of an element gives the sort that its note names. Unless the quantity names an element, that atom can be of another element from one member to the next, as the one that binds comes first. Outside metals each face has its own zero, its vacuum level, so a change of binding energy between faces includes that of their potentials, and spectra wouldn't show it as it stands. Members can differ in their site and coverage, and their own records have the known errors."], "members": [{"member": "NF3", "note": "3d5/2 of surface Ge bonded to H, Si and Ge, and to N of the species", "r²SCAN": 0.8, "HSE06": 0.85, "PBEsol": 0.71}, {"member": "ClF3", "note": "2p3/2 of surface Si bonded to O and Ge, and to F and Cl of the species", "r²SCAN": 3.31, "HSE06": 3.28, "PBEsol": 3.01}], "agreement": {"margin": 0.1, "all methods": {"on_each_member's_sign": {"agree": 2, "disagree": 0}, "on_each_pair's_order": {"agree": 1, "disagree": 0}}, "HSE06 against r²SCAN": {"on_each_member's_sign": {"agree": 2, "disagree": 0}, "on_each_pair's_order": {"agree": 1, "disagree": 0}, "mean_difference": 0.01, "mean_absolute_difference_as_percent_of_the_mean_size": 1.9, "mean_absolute_difference_in_changes_between_members_as_percent_of_their_mean_size": 3.2}, "PBEsol against r²SCAN": {"on_each_member's_sign": {"agree": 2, "disagree": 0}, "on_each_pair's_order": {"agree": 1, "disagree": 0}, "mean_difference": -0.195, "mean_absolute_difference_as_percent_of_the_mean_size": 9.5, "mean_absolute_difference_in_changes_between_members_as_percent_of_their_mean_size": 8.4}}}]}